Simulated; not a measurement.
{"formula": "TiVMoMn", "space_group": "F-43m", "property": "orbital make-up of the electronic states", "method": {"name": "r²SCAN, with Löwdin's projections of the states", "program": "our DFT code", "known_error": "In our tests on 61 crystals, our DFT code and VASP agreed within 0.05 eV on a centre and 1 point on a share nine times in ten, but another choice of orbitals often changes a share by 10 to 60% of itself, and typically moves a centre by 0.1 eV, or by 0.3 for an early metal's d and 0.7 for a metal's p."}, "notes": ["Our DFT code projects the states on free atoms' orbitals, made orthogonal by Löwdin's method, and our own script averages over energy, so counts and shares are approximate.", "A shell's centre is the mean energy of the middle 80% of its filled states, over all its element's atoms, and its marks are the means around their 10% and 90% points. Its count includes its share of the bonds, so a formally empty shell has one too.", "Energies are from the Fermi level, and states are counted down to −12 eV, or −17 for Ti 3d, V 3d and Mo 4d. A shell may have gaps between its marks, so its centre is a mean and needn't be a level. Weight in a distant band can pull a mark far out, and the centre too.", "Densities of states are of both spins, and are converged to about 5%, except beside narrow peaks and in dips. Those at the Fermi level are averaged over about 0.1 eV, so beside a steep edge they take in its tail.", "The rest of the states lies in shells that aren't named, such as most elements' outer s, or in no orbital, as between the atoms. Most metals' empty p shells aren't projected on, so their neighbours' counts and shares take in part of that weight.", "The remaining notes are on the crystal's structure and ground state.", "r²SCAN can give a metal moments that are too large, or that the real one lacks, and can choose the wrong order."], "structure": {"cell": {"a": 6.134}, "sites": [["Ti", "4a", 0, 0, 0], ["V", "4b", 0.5, 0.5, 0.5], ["Mo", "4c", 0.25, 0.25, 0.25], ["Mn", "4d", 0.75, 0.75, 0.75]], "relaxed_in": "r²SCAN", "starting_structure": "a calculated one from the Alexandria database"}, "values": {"filled_shells": {"Ti 3d": {"electrons_per_atom": 2.9, "centre_eV": -1.72, "lower_mark_eV": -3.6, "upper_mark_eV": -0.2}, "V 3d": {"electrons_per_atom": 3.9, "centre_eV": -1.7, "lower_mark_eV": -3.3, "upper_mark_eV": -0.5}, "Mo 4d": {"electrons_per_atom": 5.6, "centre_eV": -1.92, "lower_mark_eV": -3.7, "upper_mark_eV": -0.7}, "Mn 3d": {"electrons_per_atom": 5.7, "centre_eV": -2.38, "lower_mark_eV": -3.5, "upper_mark_eV": -0.6}}, "states_at_the_fermi_level_per_eV_per_atom": 0.94, "mean_states_per_eV_per_atom_in_ranges_from_the_fermi_level": {"−1.5 to 0 eV": 1.35, "−0.3 to 0 eV": 1.05, "0 to 0.3 eV": 0.8, "0 to 1.5 eV": 0.74}, "shares_at_the_fermi_level_percent": {"Ti 3d": 29, "Mn 3d": 27, "V 3d": 16, "Mo 4d": 12, "the rest": 16}, "states_at_the_fermi_level_per_eV_per_atom_of_its_element": {"Ti 3d": 1.1, "V 3d": 0.6, "Mo 4d": 0.45, "Mn 3d": 1.02}}, "ground_state": {"method": "r²SCAN", "program": "our DFT code", "energy_above_hull_meV_per_atom": 70, "magnetic_order": "ferrimagnetic"}, "notes_on_the_results": {"notes": ["Within 1.5 eV of the Fermi level the density of states, per eV and atom and averaged over about 0.1 eV, is highest (1.76) at −1.15 eV. It stays above half of that from −1.83 to +0.08 eV, which reaches beyond those 1.5 eV. Within 1.5 eV of the Fermi level it is lowest (0.49) at +0.60 eV."]}, "run_times": {"this_property": ["Our DFT code, r²SCAN single point with density of states (4 atoms, 10×10×10 k-mesh, 19×19×19 k-mesh for the density of states, spin-polarised): 88 s on 4 vCPUs (Intel Xeon)."]}}